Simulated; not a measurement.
{"formula": "CuS", "space_group": "P6_3/mmc", "property": "relaxed structure and ground state", "method": {"name": "SCAN", "program": "VASP 6.6.1", "in_general": "The crystal is relaxed with density functional theory in VASP, a plane-wave PAW code, using SCAN, a meta-GGA functional, with spin. DFT starts from a learned potential's guess (PET-MAD or PET-OMat) where that lies near the starting structure, and from the starting structure too where the guess goes far. A few collinear magnetic orders are tried wherever a moment survives, and the relaxation keeps the starting symmetry unless such an order lowers it. All this is at 0 K, for perfectly ordered crystals, without zero-point energy, spin–orbit coupling, a Hubbard U or long-range dispersion forces. VASP gives the energies, forces and stresses, and our own optimiser moves the atoms and the cell, with the stress corrected for the finite cutoff."}, "structure": {"cell": {"a": 3.76, "c": 16.33}, "sites": [["Cu", "2c", "1/3", "2/3", 0.25], ["Cu", "4f", "1/3", "2/3", 0.6068], ["S", "2d", "1/3", "2/3", 0.75], ["S", "4e", 0, 0, 0.0644]], "relaxed_in": "SCAN", "starting_structure": "a measured one from the Crystallography Open Database", "before_relaxation": {"space_group": "P6_3/mmc", "cell": {"a": 3.796, "c": 16.382}, "sites": [["Cu", "2c", "1/3", "2/3", 0.25], ["Cu", "4f", "1/3", "2/3", 0.6072], ["S", "2d", "1/3", "2/3", 0.75], ["S", "4e", 0, 0, 0.0637]]}}, "values": {"volume_Å3_per_atom": 16.66, "density_g_per_cm3": 4.76, "formation_energy_eV_per_atom": -0.274, "band_gap_eV": 0.0, "magnetic_order": "none"}, "measured": ["Measured at an unlisted temperature: a = 3.796 Å and c = 16.382 Å (Ohmasa et al., Mineralogical Journal, 1977; COD 9009723). The relaxed volume is 2.2% smaller. In the measured cell, the relaxed fractional coordinates put every atom within 0.02 Å of its measured place."], "notes_on_the_results": {"notes": ["Relaxed CuS: space group P6_3/mmc, 12 atoms in the primitive cell, 16.66 Å³ per atom, 4.76 g/cm³", "Neighbours: Cu1 has 3 S at 2.17 Å [CuS₃ trigonal plane]. Cu2 has 4 S (3 at 2.28 and 1 at 2.34 Å) [CuS₄ tetrahedron]. S1 has 5 Cu (3 at 2.17 and 2 at 2.34 Å). S2 has 1 S at 2.10 Å and 3 Cu at 2.28 Å. The shortest Cu–Cu distance is 3.19 Å.", "Formation energy: −0.274 eV per atom, from fcc Cu (space group Fm-3m) and orthorhombic S₈ (space group Fddd).", "Magnetism: no moments. No lower state came from starting with parallel spins.", "Band gap (SCAN): none, so it is a metal. Its electrons could fill whole bands, but these overlap the next by at least 1.74 eV. The density of states at the Fermi level, averaged over about 0.1 eV, is 0.27 per eV per atom."]}, "run_times": {"this_calculation": ["VASP, SCAN single point, 3 runs (12 atoms, light settings): from 2.6 min (162 k-points) to 6.6 min (162 k-points, spin-polarised) on 4 vCPUs, summing to 13 min.", "VASP, SCAN single point (12 atoms, 363 k-points): 3.4 min on 16 vCPUs (Intel Xeon).", "The learned potential PET-OMat, finite-difference Hessian to precondition DFT's relaxation (12 atoms): 10 s on 4 vCPUs (Intel Xeon).", "VASP, SCAN relaxation (12 atoms, 128 k-points, 3 steps): 6.4 min on 16 vCPUs (Intel Xeon).", "VASP, SCAN single point with band energies (12 atoms, 363 k-points, bands at 78 k-points): 6.3 min on 16 vCPUs (AMD EPYC).", "Together these used 5.2 vCPU-hours."]}}